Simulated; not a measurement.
{"material": "amorphous SiO₂/largely crystalline HfO₂ with an oxide layer of 75% Pr and 25% Ba", "family": "dipole layers between amorphous silica and largely crystalline hafnia", "design": {"dopant": "Ba", "codopant": "Pr", "share": 75}, "added_cations_1e14_per_cm2": {"Ba": 1.81, "Pr": 5.44}, "method": "Learned potentials made this structure. NEP89 quenched the two films, and PET-MAD relaxed them, and then, with every mass set to 25 u, melted the middle of the stack at 5000 K, held it at 3200 K for 4.5 ps, cooled it to 1400 K in 9 ps and then to 100 K, and relaxed it. r²SCAN in our DFT code at 500 eV (PAW, Γ point, dipole correction) then relaxed it for up to 12 steps, towards 0.12 eV/Å. Atoms tagged 0 stayed where the potentials put them, and those tagged 2 moved as one body. The undoped stacks' and crystalline oxides' values were calculated beforehand in our DFT code, with the same PAW files. A threshold shift is the vacuum step of a blank, which is the same stack with a layer of HfO₂, less this stack's. The learned potential is poor for open 4f shells, so it melted La in place of Pr, and only the DFT relaxation tells the two apart. There Pr is trivalent, with its 4f electrons held in the core, so their levels are left out of the gap.", "check_against_measurements": "This method missed its check: for six elements, differences between mean shifts were 0.32 V off, where 0.25 was allowed and predicting no change gives 0.44. That supports a large change's direction, and not its size. The other quantities are unchecked. No measured shift was compared for Ba. No measured shift was compared for Pr.", "limits": "There is no silicon channel, gate metal or fixed charge, and the layer was put at the interface by hand. The potentials have no explicit long-range electrostatics. PET-MAD's energies favour large dipoles more than r²SCAN's do, so it probably exaggerates differences between layers. The slab's free faces can set its gap. The melt's height is fixed by an assumed volume for each oxide, which the added thickness mostly repeats.", "note": "This is one small glass. Its step scatters from glass to glass by 0.6 to 1.2 V, depending on the layer, so only the mean of many is a prediction. A state's shares are as our DFT code divides it among the atoms, and another division would give other shares.", "caution": "Some of these results are doubtful; see the notes after them.", "zero_of_the_shifts": "The blank only adds HfO₂ to HfO₂, which should shift nothing, yet its vacuum step lies 0.26 ± 0.05 V from that of the stack with no layer, for an unknown cause. So the zero of these shifts is unsure by about that much, and those from the blank were mostly more negative than the measured ones.", "threshold_shift_of_all_cells_V": {"mean": -0.905, "standard_error": 0.081, "cells": 128, "mean_from_the_stack_with_no_layer": -0.641}, "r2SCAN": {"vacuum_step_hafnia_less_silica_eV": 0.092, "slab_gap_eV": 4.034, "highest_filled_state_shares": {"O": 0.95, "Si": 0.0, "Hf": 0.04, "Pr": 0.01, "Ba": 0.0}, "lowest_empty_state_shares": {"O": 0.69, "Si": 0.22, "Hf": 0.04, "Pr": 0.03, "Ba": 0.02}, "threshold_shift_V": -1.794, "largest_force_left_eV_per_angstrom": 0.118, "dopants": {"Ba": {"effective_coordination_number": 5.6, "oxygen_bond_angstrom": 2.799, "share_of_its_oxygens_on_Si": 0.67, "share_of_its_oxygens_on_Hf": 0.33}, "Pr": {"effective_coordination_number": 5.81, "oxygen_bond_angstrom": 2.441, "share_of_its_oxygens_on_Si": 0.42, "share_of_its_oxygens_on_Hf": 0.54}}, "Si_O_Si_bridges": 43, "oxygens_on_one_Si": 10, "O_O_bonds": 0}, "structure_from_the_learned_potentials": {"cell_angstrom": [10.5, 10.5, 29.0], "elements": "O O O O O Si Si Si Si O Si Si O O O O O O O O Si Si O O Si Si O O O O Si O O Si Si O O Si O O Si Si Si Si O Si O O O O O O Si Si O O O Si O O O O O Si O O O O O Si O O Hf O Hf Hf Hf Hf O O O O O O O O O O O Hf O O O O O O O O O O O O O O Hf Hf Hf O O O O O Hf Hf Hf O O O O O Hf Hf Hf Hf Hf Hf O Hf O Hf Hf O O O O O Hf Hf O O Hf O O O O O Pr Ba O O O O Pr Ba Pr O O Pr O O O Pr Pr", "tags": "0110100111100100111001010110001111000011111110111000011100000000001110012211112111212112212221211212122112122121212112121221222211221111212221121111111111111111111", "positions_angstrom": [[1.5, 6.109, 8.457], [0.695, 0.532, 11.409], [9.807, 8.875, 11.601], [9.453, 1.032, 5.13], [1.084, 7.701, 14.671], [4.208, 8.184, 6.136], [9.647, 2.476, 5.925], [2.682, 7.741, 14.4], [0.294, 7.705, 10.997], [4.211, 9.773, 10.929], [7.122, 4.558, 9.363], [3.072, 6.487, 8.324], [7.533, 4.379, 7.827], [9.625, 4.304, 12.581], [8.498, 3.562, 5.512], [2.8, 2.696, 7.449], [2.259, 1.61, 9.707], [0.153, 2.976, 10.554], [5.279, 7.444, 11.744], [9.347, 2.106, 7.488], [7.524, 4.675, 6.24], [9.311, 3.639, 11.162], [7.769, 8.031, 7.569], [4.208, 3.465, 14.131], [6.704, 9.218, 7.599], [0.328, 7.166, 8.745], [0.865, 6.717, 12.072], [3.265, 4.152, 5.365], [8.193, 6.123, 5.856], [9.105, 8.671, 5.329], [1.362, 1.946, 10.993], [5.605, 2.483, 12.251], [9.181, 0.376, 9.698], [6.576, 2.214, 10.975], [9.963, 10.041, 5.642], [0.976, 9.902, 5.122], [5.645, 8.907, 6.414], [2.952, 1.328, 8.314], [6.33, 0.724, 10.472], [2.262, 2.52, 12.178], [4.911, 6.151, 10.808], [4.501, 8.816, 12.265], [9.653, 0.016, 11.278], [5.272, 3.952, 13.019], [9.792, 6.829, 9.958], [2.338, 2.895, 5.893], [8.107, 2.522, 11.444], [3.67, 6.507, 9.852], [6.247, 5.824, 9.909], [3.351, 7.867, 7.489], [0.69, 3.065, 5.761], [9.98, 10.101, 7.264], [4.397, 5.188, 6.003], [5.165, 10.357, 9.746], [5.888, 9.121, 9.003], [3.241, 6.242, 14.291], [5.934, 4.643, 5.8], [2.359, 10.478, 5.737], [3.961, 5.355, 7.572], [3.424, 9.337, 5.315], [2.252, 0.192, 7.37], [2.692, 1.472, 5.143], [4.458, 0.77, 8.578], [8.807, 7.499, 6.462], [10.143, 7.243, 7.325], [4.354, 6.725, 5.388], [1.093, 8.329, 9.666], [8.527, 4.622, 10.155], [6.26, 3.248, 9.777], [9.003, 0.622, 8.045], [7.481, 0.161, 7.616], [8.927, 0.457, 12.646], [3.953, 5.206, 23.449], [5.103, 3.455, 23.874], [0.767, 8.619, 18.865], [8.223, 4.032, 18.043], [5.339, 5.385, 19.49], [2.399, 10.223, 16.546], [10.353, 3.465, 23.878], [4.088, 0.266, 20.233], [3.85, 6.739, 19.969], [6.735, 2.165, 18.157], [2.661, 3.463, 23.824], [0.953, 4.353, 17.645], [5.424, 5.206, 22.06], [1.679, 3.392, 20.124], [5.566, 8.474, 18.651], [5.423, 8.708, 22.057], [10.35, 10.464, 23.872], [7.418, 8.821, 19.41], [7.908, 10.462, 23.823], [7.95, 8.712, 21.866], [5.424, 1.71, 22.055], [9.334, 2.22, 17.983], [2.659, 10.46, 23.82], [1.223, 10.376, 20.149], [6.68, 4.529, 13.504], [2.703, 1.715, 21.865], [5.93, 3.584, 20.291], [2.701, 8.714, 21.86], [0.48, 9.353, 17.044], [5.1, 10.458, 23.87], [5.098, 6.956, 23.872], [7.708, 9.685, 17.564], [9.164, 6.096, 20.127], [1.289, 10.465, 22.347], [5.591, 1.649, 19.777], [7.952, 5.211, 21.868], [10.349, 6.961, 23.874], [9.072, 4.204, 19.801], [7.907, 6.965, 23.823], [9.338, 8.249, 19.408], [6.542, 3.459, 22.348], [2.342, 1.524, 19.624], [1.292, 3.465, 22.349], [6.753, 0.001, 20.229], [0.761, 6.716, 20.25], [7.953, 1.714, 21.867], [5.34, 9.623, 13.354], [7.91, 3.462, 23.825], [8.046, 1.051, 17.01], [3.951, 8.708, 23.446], [9.202, 8.711, 23.451], [2.007, 5.274, 19.098], [6.538, 6.958, 22.349], [9.205, 5.211, 23.452], [2.657, 6.963, 23.816], [3.956, 1.708, 23.448], [3.792, 4.746, 18.366], [0.374, 2.733, 16.634], [6.54, 10.46, 22.348], [0.173, 8.714, 22.061], [4.047, 2.12, 18.63], [1.38, 6.891, 17.903], [6.361, 4.88, 17.832], [8.692, 7.708, 14.882], [9.205, 1.714, 23.452], [4.016, 8.76, 19.85], [0.175, 1.717, 22.061], [2.702, 5.208, 21.863], [1.287, 6.962, 22.345], [2.789, 9.21, 18.392], [6.99, 6.82, 20.169], [0.173, 5.212, 22.059], [3.398, 8.634, 15.577], [1.671, 0.209, 14.749], [10.317, 6.285, 16.279], [6.002, 8.521, 15.887], [0.96, 3.563, 14.913], [3.983, 0.94, 15.959], [3.035, 8.53, 12.933], [6.861, 1.805, 15.559], [1.862, 4.733, 13.197], [8.132, 6.604, 12.66], [10.097, 9.565, 14.5], [1.655, 1.427, 17.62], [9.052, 4.046, 16.156], [4.868, 3.067, 16.666], [9.532, 1.206, 15.586], [8.881, 6.018, 18.118], [4.568, 4.92, 11.841], [3.597, 1.009, 13.702], [8.418, 2.695, 14.092]]}, "structure_after_r2SCAN": {"cell_angstrom": [10.5, 10.5, 29.0], "elements": "O O O O O Si Si Si Si O Si Si O O O O O O O O Si Si O O Si Si O O O O Si O O Si Si O O Si O O Si Si Si Si O Si O O O O O O Si Si O O O Si O O O O O Si O O O O O Si O O Hf O Hf Hf Hf Hf O O O O O O O O O O O Hf O O O O O O O O O O O O O O Hf Hf Hf O O O O O Hf Hf Hf O O O O O Hf Hf Hf Hf Hf Hf O Hf O Hf Hf O O O O O Hf Hf O O Hf O O O O O Pr Ba O O O O Pr Ba Pr O O Pr O O O Pr Pr", "tags": "0110100111100100111001010110001111000011111110111000011100000000001110012211112111212112212221211212122112122121212112121221222211221111212221121111111111111111111", "positions_angstrom": [[1.5, 6.109, 8.457], [0.593, 0.762, 11.427], [9.946, 8.99, 11.593], [9.453, 1.032, 5.13], [0.932, 8.0, 14.498], [4.208, 8.184, 6.136], [9.647, 2.476, 5.925], [2.543, 8.006, 14.341], [0.418, 7.834, 10.962], [4.223, 9.876, 10.904], [7.08, 4.659, 9.338], [3.072, 6.487, 8.324], [7.533, 4.379, 7.827], [9.654, 4.547, 12.434], [8.498, 3.562, 5.512], [2.8, 2.696, 7.449], [2.237, 1.626, 9.692], [0.158, 3.151, 10.412], [5.25, 7.552, 11.725], [9.347, 2.106, 7.488], [7.524, 4.675, 6.24], [9.335, 3.825, 11.053], [7.769, 8.031, 7.569], [4.098, 3.7, 13.977], [6.704, 9.218, 7.599], [0.354, 7.204, 8.736], [1.087, 6.819, 11.941], [3.265, 4.152, 5.365], [8.193, 6.123, 5.856], [9.105, 8.671, 5.329], [1.329, 2.106, 10.933], [5.634, 2.619, 12.226], [9.167, 0.4, 9.671], [6.607, 2.319, 10.953], [9.963, 10.041, 5.642], [0.976, 9.902, 5.122], [5.645, 8.907, 6.414], [2.952, 1.328, 8.314], [6.357, 0.828, 10.444], [2.238, 2.71, 12.095], [4.886, 6.277, 10.767], [4.472, 8.938, 12.251], [9.619, 0.105, 11.261], [5.222, 4.115, 12.899], [9.845, 6.942, 9.987], [2.338, 2.895, 5.893], [8.148, 2.681, 11.371], [3.648, 6.63, 9.825], [6.207, 5.943, 9.845], [3.351, 7.867, 7.489], [0.69, 3.065, 5.761], [9.98, 10.101, 7.264], [4.397, 5.188, 6.003], [5.208, 10.417, 9.745], [5.923, 9.155, 9.024], [3.126, 6.501, 14.339], [5.934, 4.643, 5.8], [2.359, 10.478, 5.737], [3.961, 5.355, 7.572], [3.424, 9.337, 5.315], [2.252, 0.192, 7.37], [2.692, 1.472, 5.143], [4.458, 0.77, 8.578], [8.807, 7.499, 6.462], [10.143, 7.243, 7.325], [4.354, 6.725, 5.388], [1.147, 8.407, 9.566], [8.501, 4.792, 10.075], [6.233, 3.352, 9.77], [9.003, 0.622, 8.045], [7.481, 0.161, 7.616], [8.745, 0.48, 12.543], [3.581, 5.743, 23.148], [4.731, 3.992, 23.573], [0.423, 9.079, 18.606], [7.872, 4.511, 17.756], [5.008, 5.93, 19.177], [2.197, 10.614, 16.345], [9.981, 4.002, 23.577], [3.74, 0.774, 19.939], [3.481, 7.221, 19.702], [6.361, 2.662, 17.862], [2.289, 4.0, 23.524], [0.593, 4.776, 17.491], [5.052, 5.744, 21.759], [1.343, 3.913, 19.869], [5.228, 8.895, 18.437], [5.05, 9.245, 21.757], [9.978, 11.001, 23.572], [7.079, 9.338, 19.146], [7.536, 10.999, 23.523], [7.578, 9.249, 21.565], [5.052, 2.247, 21.754], [8.946, 2.673, 17.748], [2.286, 10.997, 23.52], [0.867, 10.889, 19.859], [6.589, 4.815, 13.325], [2.33, 2.252, 21.565], [5.609, 4.137, 19.967], [2.328, 9.251, 21.56], [0.193, 9.826, 16.787], [4.728, 10.996, 23.57], [4.726, 7.494, 23.572], [7.334, 10.11, 17.256], [8.804, 6.592, 19.815], [0.916, 11.002, 22.047], [5.242, 2.186, 19.503], [7.579, 5.748, 21.568], [9.977, 7.498, 23.573], [8.645, 4.691, 19.532], [7.534, 7.502, 23.523], [8.981, 8.73, 19.116], [6.17, 3.996, 22.047], [2.01, 2.037, 19.377], [0.92, 4.002, 22.049], [6.395, 0.528, 19.924], [0.419, 7.248, 19.962], [7.581, 2.251, 21.566], [5.304, 9.751, 13.332], [7.538, 3.999, 23.524], [7.667, 1.489, 16.74], [3.579, 9.245, 23.146], [8.829, 9.249, 23.151], [1.713, 5.797, 18.867], [6.166, 7.496, 22.048], [8.832, 5.748, 23.152], [2.285, 7.501, 23.516], [3.584, 2.245, 23.148], [3.474, 5.272, 18.056], [0.064, 3.127, 16.516], [6.167, 10.997, 22.047], [-0.199, 9.251, 21.761], [3.691, 2.698, 18.413], [1.074, 7.345, 17.635], [6.027, 5.434, 17.486], [8.531, 7.917, 14.677], [8.833, 2.251, 23.152], [3.683, 9.25, 19.642], [-0.198, 2.254, 21.761], [2.33, 5.746, 21.563], [0.915, 7.5, 22.044], [2.449, 9.618, 18.187], [6.675, 7.316, 19.864], [-0.2, 5.75, 21.759], [3.238, 8.982, 15.465], [1.544, 0.462, 14.496], [10.137, 6.54, 15.993], [5.866, 8.346, 15.812], [0.693, 4.016, 14.825], [3.733, 1.357, 15.842], [2.985, 8.7, 12.85], [6.579, 2.312, 15.285], [1.865, 4.915, 13.124], [8.07, 6.898, 12.458], [9.899, 9.868, 14.465], [1.376, 1.847, 17.375], [8.751, 4.459, 15.879], [4.566, 3.559, 16.44], [9.267, 1.571, 15.429], [8.571, 6.476, 17.799], [4.476, 5.018, 11.717], [3.591, 1.17, 13.608], [8.312, 3.096, 13.95]]}, "notes_on_the_results": {"known_limit": "Where our DFT code holds a lanthanide's 4f shell in the core, it uses pslibrary's PAW files with an added f projector. That projector was set by agreement with VASP, so a repeat in VASP isn't wholly independent. "}, "run_times": ["melt and quench of 2 cells with the learned potential PET-MAD, 64 runs (163 atoms): 4,009 to 5,451 s each on 4 vCPUs (AMD EPYC).", "r²SCAN relaxation in our DFT code, 128 runs (163 atoms): 138 to 1,197 s each on 16 vCPUs (AMD EPYC, Intel Xeon).", "HSE06 single point in our DFT code, 4 runs (163 atoms): 580 to 788 s each on 16 vCPUs (AMD EPYC)."]}